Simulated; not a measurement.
{"formula": "AmPO4", "space_group": "P2_1/c", "property": "Bader charges", "method": {"name": "r²SCAN, with Bader's analysis of the density", "program": "our DFT code", "known_error": "In our tests on over 100 crystals, our DFT code's and VASP's mean charges of an element differed by 0.01 e in the median, and by about 0.3 e at most, in perchlorates, where our DFT code's match a calculation with all the electrons."}, "notes": ["A Bader charge is not an oxidation state: in a salt it's usually smaller, and in an alloy it also counts how the atoms share the space.", "Our own script averages the atoms' charges, and gives any maximum of the density on a bond between two like atoms of a non-metal or metalloid to those atoms.", "The values leave out spin–orbit coupling.", "The remaining notes are on the crystal's structure and ground state.", "Nearly all the compounds of Am from which the hull is built are copies of like elements' compounds, so a missing competing phase is likelier than usual.", "A partly filled 5f shell has several states in r²SCAN, and a calculation can end in one that is up to 0.1 eV per atom above the lowest, with another gap and another ranking of the magnetic orders. In our tests against measurement, r²SCAN bound trivalent americium too weakly, by about 0.8 eV for each Am atom, and tetravalent by 0.4. So it can make americium divalent where it really isn't.", "The ground state's moments on americium are the spins alone, without the orbital moments that spin–orbit coupling brings. In trivalent americium, the usual kind, the orbital moment cancels the spin, so americium may really have no moment.", "r²SCAN puts the filled 5f levels of americium too high and the empty ones too low, so the real gap may be much wider than r²SCAN's, as it was by 1.5 to 2 eV in our tests of three dioxides.", "With spin–orbit coupling a gap in r²SCAN is usually too narrow, so it needn't be nearer the real one than the gap without.", "r²SCAN can choose the wrong magnetic order, or give one to a crystal that really has none."], "caution": "The crystal's structure or ground state is in some doubt; see the notes after the results.", "values": {"mean_charges_e": {"Am": 2.26, "P": 3.87, "O": -1.53}, "mean_basin_volumes_Å3": {"Am": 16.8, "P": 2.7, "O": 13.4}}, "structure": {"cell": {"a": 6.418, "b": 6.992, "c": 8.148, "beta": 126.73}, "sites": [["Am", "4e", 0.1814, 0.1616, 0.2775], ["P", "4e", 0.3109, 0.6644, 0.197], ["O", "4e", 0.1204, 0.6643, 0.6177], ["O", "4e", 0.1937, 0.5088, 0.2525], ["O", "4e", 0.3362, 0.6053, 0.0277], ["O", "4e", 0.409, 0.2158, 0.1231]], "relaxed_in": "r²SCAN", "starting_structure": "a guess, made by putting other elements into another crystal's structure, with its cell estimated from like compounds, by learned potentials and a fit to DFT's volumes"}, "ground_state": {"method": "r²SCAN", "program": "our DFT code", "energy_above_hull_meV_per_atom": 0, "magnetic_order": "ferromagnetic", "kind_of_order_is_decided_in_this_method": false}, "notes_on_the_results": {"notes": ["The remaining notes are on the crystal's structure and ground state.", "The magnetic order is undecided, since the lowest states are too close to rank with confidence."]}, "run_times": {"this_property": ["Our DFT code, r²SCAN single point with Bader charges (24 atoms, 144 k-points, spin-polarised): 2.2 min on 16 vCPUs (Intel Xeon)."]}}